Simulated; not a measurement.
{"material": "amorphous As₆Se₈₇Te₇", "nominal_atomic_percent": {"As": 6.0, "Se": 87.0, "Te": 7.0}, "how_its_cells_were_made": "A learned potential (a NEP) cooled 6 melts of about 100 atoms (starting temperature 1200 K) at 0.7 K/ps, under 0.3 GPa, and another, PET-MAD, annealed them. VASP, in r²SCAN+rVV10 without spin, then relaxed each glass's atoms and volume at 0 K. The melts were cooled under a load, which was chosen to bring six trial glasses near their measured densities. So fast a quench leaves more disorder than a real glass has, and the composition may really crystallise or unmix.", "cell": "Number 6 of 6. One cell's values scatter about the glass's.", "atoms_in_the_cell": {"As": 6, "Se": 87, "Te": 7}, "structure": {"method": "A learned potential's quench, last relaxed in r²SCAN+rVV10 by our DFT code.", "cubic_cell_side_angstrom": 14.731, "positions_angstrom": {"As": [[10.1, 6.93, 10.38], [0.77, 0.6, 4.92], [2.6, 5.06, 9.72], [6.56, 1.93, 4.28], [13.57, 2.69, 13.33], [1.03, 7.2, 7.41]], "Se": [[12.47, 6.26, 1.72], [5.97, 7.09, 13.71], [14.15, 9.78, 1.92], [9.88, 13.88, 13.48], [6.41, 7.35, 4.57], [14.15, 5.57, 6.95], [11.26, 9.36, 0.14], [5.32, 11.94, 11.04], [0.85, 12.22, 8.79], [12.1, 1.84, 5.71], [12.11, 12.65, 11.13], [8.76, 0.67, 0.12], [12.79, 13.32, 3.35], [1.41, 1.9, 6.81], [6.36, 8.43, 10.56], [10.37, 9.05, 2.26], [13.19, 8.8, 5.34], [5.17, 7.4, 8.73], [8.03, 9.6, 9.42], [14.16, 11.58, 13.49], [8.32, 12.44, 12.45], [3.69, 10.36, 10.46], [5.27, 14.36, 13.76], [12.27, 1.06, 7.91], [8.87, 14.59, 2.37], [14.28, 10.14, 8.72], [5.52, 13.5, 9.33], [0.9, 10.63, 0.3], [13.64, 13.66, 14.47], [10.28, 11.81, 4.68], [14.62, 13.42, 6.05], [9.39, 8.88, 13.48], [2.93, 14.33, 13.47], [2.41, 9.28, 4.94], [8.79, 10.6, 6.1], [6.69, 9.41, 3.49], [11.83, 8.6, 10.12], [6.66, 14.52, 3.12], [9.31, 4.3, 6.08], [4.12, 4.11, 14.49], [12.67, 1.82, 0.62], [2.37, 0.18, 8.17], [5.0, 5.95, 0.85], [4.83, 9.44, 2.05], [2.48, 8.27, 13.53], [8.43, 3.93, 11.62], [1.69, 11.56, 10.88], [10.42, 12.99, 9.46], [6.13, 4.44, 10.65], [2.64, 5.38, 7.32], [14.37, 6.39, 11.27], [9.69, 3.35, 9.85], [2.84, 14.42, 4.02], [12.23, 6.85, 6.32], [5.29, 9.12, 7.17], [1.49, 7.32, 10.0], [13.51, 14.48, 10.81], [9.46, 11.24, 2.57], [9.84, 2.21, 5.17], [4.32, 4.7, 3.72], [12.28, 1.62, 11.62], [6.9, 11.95, 6.08], [1.64, 13.88, 2.08], [2.06, 0.89, 0.5], [3.24, 10.69, 3.21], [6.56, 4.36, 8.4], [11.25, 5.14, 9.31], [3.19, 10.2, 6.96], [9.7, 5.84, 4.35], [5.88, 1.49, 12.49], [7.65, 5.87, 3.21], [14.35, 2.88, 1.93], [5.16, 1.4, 6.17], [6.27, 3.11, 14.09], [7.9, 10.63, 13.91], [4.09, 7.01, 12.34], [11.79, 13.47, 7.64], [4.89, 2.64, 2.72], [9.16, 7.83, 8.36], [13.23, 8.31, 11.98], [3.53, 1.41, 9.78], [12.66, 10.33, 7.06], [1.94, 4.74, 3.71], [0.64, 3.69, 9.97], [12.16, 4.71, 12.88], [7.44, 13.26, 7.98], [11.94, 12.92, 1.24]], "Te": [[10.76, 5.21, 0.15], [6.89, 1.81, 7.96], [1.3, 6.96, 2.59], [1.81, 2.04, 11.58], [12.92, 4.37, 3.38], [14.58, 11.5, 3.95], [0.86, 6.6, 14.62]]}}, "density": {"method": "The volume that VASP's r²SCAN+rVV10 gave after the learned potential's quench.", "known_error": "It was about 4% under the measured density in 32 chalcogenide glasses and films.", "g_per_cm3": 4.27}, "thermal_conductivity": {"method": "Calculated by the harmonic theory of Allen and Feldman, in r²SCAN+rVV10 without spin, by our plane-wave PAW DFT code. That relaxed the cell's atoms again at its volume, to 0.003 eV/Å, and found its force constants by perturbation theory, at 300 eV and Γ. They were interpolated to 4×4×4 wavevectors, with the long-ranged forces of the Born charges. A mode's diffusivity sums its couplings to the others by the heat flux, and we gave that sum's delta function a Gaussian's standard deviation of 0.33 meV, which is four spacings of the lower half of the modes. The modes have Bose–Einstein statistics, and the structure is frozen at every temperature. Anharmonicity, the long free paths of sound waves, any electrons' heat and a film's interfaces are left out.", "known_error": "It usually reads low, and it failed its check on changes. For about 35 chalcogenide glasses and films at room temperature, it gave a median of about 0.75 of the measured value, and 0.6 to 1.15 for eight in ten. Most bulk selenides read about 0.7, as did Ge₂Sb₂Te₅, the best-measured film, while one laboratory's films and two Te-rich glasses mostly read high. It followed the changes among bulk Ge–Ga–Se glasses, but among like tellurides it did worse than assuming none. Other temperatures are unchecked, and many such glasses soften or crystallise below 600 K.", "at_300_k_w_per_m_k": 0.122, "along_x_y_and_z_at_300_k_w_per_m_k": [0.113, 0.118, 0.135], "by_temperature_w_per_m_k": {"100 K": 0.114, "150 K": 0.119, "200 K": 0.121, "250 K": 0.121, "300 K": 0.122, "400 K": 0.123, "500 K": 0.123, "600 K": 0.123}}, "dielectric_response": {"method": "Perturbation theory in r²SCAN+rVV10 by our DFT code, on one shifted k-point, with the ions' part from the harmonic modes at Γ. One soft mode can dominate that part in a cell.", "known_error": "These weren't checked against measurements, and defect levels in a quenched cell's gap can inflate them. In 99 chalcogenide cells the electronic constant was a median 6% above that of a method in VASP, and the static one 9%.", "electronic_dielectric_constant": 7.68, "static_dielectric_constant": 10.0, "mean_born_charges_e": {"As": 1.47, "Se": -0.16, "Te": 0.67}}, "run_times": ["r²SCAN+rVV10 relaxation, perturbation theory with a field and Allen–Feldman sums in our DFT code (100 atoms): 1,265 s on 16 vCPUs (AMD EPYC)."]}